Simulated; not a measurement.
{"formula": "Y6Rh2AuTe3", "space_group": "C2/m", "property": "orbital make-up of the electronic states", "method": {"name": "r²SCAN+rVV10, with Löwdin's projections of the states", "program": "our DFT code", "known_error": "In our tests on 61 crystals, our DFT code and VASP agreed within 0.05 eV on a centre and 1 point on a share nine times in ten, but another choice of orbitals often changes a share by 10 to 60% of itself, and typically moves a centre by 0.1 eV, or by 0.3 for an early metal's d and 0.7 for a metal's p."}, "notes": ["Our DFT code projects the states on free atoms' orbitals, made orthogonal by Löwdin's method, and our own script averages over energy, so counts and shares are approximate.", "A shell's centre is the mean energy of the middle 80% of its filled states, over all its element's atoms, and its marks are the means around their 10% and 90% points. Its count includes its share of the bonds, so a formally empty shell has one too.", "Energies are from the Fermi level, and states are counted down to −12 eV, or −17 for Y 4d, Te 5s and Te 5p. A shell may have gaps between its marks, so its centre is a mean and needn't be a level. Weight in a distant band can pull a mark far out, and the centre too.", "Densities of states are of both spins, and are converged to about 5%, except beside narrow peaks and in dips. Those at the Fermi level are averaged over about 0.1 eV, so beside a steep edge they take in its tail.", "The rest of the states lies in shells that aren't named, such as most elements' outer s, or in no orbital, as between the atoms. Most metals' empty p shells aren't projected on, so their neighbours' counts and shares take in part of that weight.", "The d shell of Y is wide enough to take in part of the neighbours' states, so its weight in the filled states and at the Fermi level can be too high.", "These states are calculated without spin–orbit coupling, which would split Au 5d and Te 5p."], "values": {"filled_shells": {"Y 4d": {"electrons_per_atom": 2.0, "centre_eV": -2.57, "lower_mark_eV": -6.1, "upper_mark_eV": -0.3}, "Rh 4d": {"electrons_per_atom": 8.5, "centre_eV": -2.5, "lower_mark_eV": -3.1, "upper_mark_eV": -2.0}, "Au 5d": {"electrons_per_atom": 9.6, "centre_eV": -5.35, "lower_mark_eV": -5.5, "upper_mark_eV": -4.9}, "Te 5s": {"electrons_per_atom": 1.7, "centre_eV": -11.86, "lower_mark_eV": -12.2, "upper_mark_eV": -10.8}, "Te 5p": {"electrons_per_atom": 4.6, "centre_eV": -3.44, "lower_mark_eV": -4.8, "upper_mark_eV": -1.9}}, "states_at_the_fermi_level_per_eV_per_atom": 0.48, "mean_states_per_eV_per_atom_in_ranges_from_the_fermi_level": {"−1.5 to 0 eV": 0.28, "−0.3 to 0 eV": 0.53, "0 to 0.3 eV": 0.57, "0 to 1.5 eV": 0.67}, "shares_at_the_fermi_level_percent": {"Y 4d": 68, "Te 5p": 6, "Rh 4d": 3, "Te 5s": 1, "the rest": 22}, "states_at_the_fermi_level_per_eV_per_atom_of_its_element": {"Y 4d": 0.65, "Rh 4d": 0.098, "Au 5d": 0.021, "Te 5s": 0.014, "Te 5p": 0.11}}, "structure": {"cell": {"a": 7.168, "b": 12.381, "c": 7.596, "beta": 108.2}, "sites": [["Y", "4i", 0.2818, 0, 0.7917], ["Y", "8j", 0.247, 0.1754, 0.2134], ["Rh", "4g", 0, 0.332, 0], ["Au", "2a", 0, 0, 0], ["Te", "2d", 0, 0.5, 0.5], ["Te", "4h", 0, 0.161, 0.5]], "relaxed_in": "r²SCAN+rVV10", "starting_structure": "a calculated one from the Alexandria database"}, "ground_state": {"method": "r²SCAN+rVV10", "program": "our DFT code", "energy_above_hull_meV_per_atom": 81, "magnetic_order": "none"}, "notes_on_the_results": {"notes": ["Within 1.5 eV of the Fermi level the density of states, per eV and atom and averaged over about 0.1 eV, is highest (1.00) at +1.20 eV. Within 1.5 eV of the Fermi level it is lowest (0.030) at −1.40 eV."]}, "run_times": {"this_property": ["Our DFT code, r²SCAN+rVV10 single point with density of states (12 atoms, 180 k-points, 1,089-point k-mesh for the density of states): 41 s on 16 vCPUs (AMD EPYC)."]}}